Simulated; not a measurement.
{"formula": "Mn2AuI8", "space_group": "C2/m", "property": "plasma frequency and Fermi velocity", "method": {"name": "r²SCAN+U+rVV10 (U = 1.7 eV on Mn)", "program": "The DFT code and BoltzTraP2 26.3.1", "known_error": "In our tests on 28 metals, its plasma frequencies missed the measured ones by 13% in the median and were mostly too high, most of all in the magnets Fe and FeSn, at 1.7 and 2.6 times the measured."}, "notes": ["BoltzTraP2 interpolated the bands from 1020 irreducible k-points. The sums over the Fermi surface are at 300 K, without spin–orbit coupling. The plasma frequency is Drude's, unscreened. All electrons are taken to have one mean free path λ, which isn't calculated. Correlations that make electrons heavier are left out.", "These figures depend on the U, and this method can leave a real Mott insulator metallic.", "These are the figures of the magnetic order that is given, and can change much with that order.", "The remaining notes are on the crystal's structure and ground state.", "r²SCAN+U+rVV10 can choose the wrong magnetic order, or give one to a crystal that really has none."], "caution": "Some of these results are doubtful; see the notes after them.", "values": {"plasma_frequency_eV": 0.55, "rms_fermi_velocity_1e5_m_per_s": 1.73, "resistivity_times_mean_free_path_1e-16_ohm_m2": 362, "lowest_plasma_frequency_eV": 0.27, "highest_plasma_frequency_eV": 0.85, "resistivity_times_mean_free_path_along_best_axis_1e-16_ohm_m2": 179, "resistivity_times_mean_free_path_along_worst_axis_1e-16_ohm_m2": 750, "spin_polarisation_of_current_percent": 100}, "structure": {"cell": {"a": 12.58, "b": 7.878, "c": 11.341, "beta": 130.8}, "sites": [["Mn", "4i", 0.0837, 0, 0.3938], ["Au", "2a", 0, 0, 0], ["I", "4i", 0.1819, 0, 0.6923], ["I", "4i", 0.3482, 0, 0.4884], ["I", "8j", -0.021, 0.239, 0.1489]], "relaxed_in": "r²SCAN+U+rVV10 (U = 1.7 eV on Mn)", "starting_structure": "a calculated one from the Alexandria database"}, "ground_state": {"method": "r²SCAN+U+rVV10", "program": "dft", "energy_above_hull_meV_per_atom": 115, "magnetic_order": "ferromagnetic", "kind_of_order_is_decided_in_this_method": false}, "notes_on_the_results": {"notes": ["The plasma frequency is 0.85 eV along a, 0.32 normal to the ab plane and 0.27 along b, with a root mean square of 0.55.", "The resistivity times λ is 179 × 10⁻¹⁶ Ω m² at 3° from a, 738 at 3° from the normal to the ab plane and 750 along b, with a harmonic mean of 362.", "The mean plasma frequency is 0.55 eV for the majority spin and 0.00 eV for the minority spin, which add in squares. In these sums the two spins have 0.15 and 0.00 states per eV and atom. With one relaxation time, the current's spin polarisation is 100%, in favour of the majority spin.", "In this method it has few carriers, whose number rests on a slight overlap of the bands, so these figures are only rough.", "The remaining notes are on the crystal's structure and ground state.", "The crystal's relaxation moved far from the starting structure.", "The magnetic order is undecided, since the lowest states are too close to rank with confidence.", "The crystal comes out as a metal with its U, which suits insulators: a U favours moments, and an order of charges or orbitals that would open a gap can be missed."]}, "run_times": {"this_property": ["r²SCAN+U+rVV10 single point with band energies, 8 runs (11 atoms, 216 k-points, spin-polarised): from 28 s (bands at 60 k-points) to 2.9 min (bands at 320 k-points) on 16 vCPUs, summing to 16 min.", "BoltzTraP2, band interpolation and Boltzmann transport, 4 runs (11 atoms, 7 bands): from 3 s (60 irreducible k-points) to 6 s (1,020 irreducible k-points) on 4 vCPUs (AMD EPYC), summing to 15 s.", "Together these used 4.2 vCPU-hours."]}}